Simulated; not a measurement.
{"fragment": "IrH(PF3)", "formula": "IrPHF3", "face": "IrSi(011)", "about": "Part of a network of reactions for the thermal atomic layer deposition of IrSi on itself. The slab was cut from the crystal at rev-vdW-DF2's lattice (a = 5.556, b = 3.295, c = 6.265 Å), and is 7.4 Å thick, with its lowest 50% of atoms held and Si outermost. In rev-vdW-DF2 it had the lowest surface energy, by only 1 to 3%, of 38 endings of 9 low-index faces that aren't polar, each in its smallest cell, at chemical potentials midway between those of the film's equilibria with its two neighbouring solids. In rev-vdW-DF2's tests of this slab with Cl, CO and an adatom, a finer k-mesh than the energies' moved an energy of adsorption by up to 0.03 eV (1.6%), and more held layers by 0.07 eV (4.1%), where the percentages are of those energies' mean size.", "method": "Plane-wave PAW DFT. rev-vdW-DF2 made the structures and vibrations, from starts that learned potentials proposed, and r²SCAN+rVV10, optB88-vdW and RPBE are single points on those structures. optB88-vdW is close kin to rev-vdW-DF2, so their agreement shows little, and RPBE has no dispersion, so it binds large fragments too weakly. A star marks what is adsorbed. Each fragment is alone in its cell on a clean face, where a film that grows is crowded and rough. Energies are electronic, with no zero-point energy unless they say so. The slab is Ir48Si48, with its lowest 48 atoms held, in a cell of 1.57 nm² by 25 Å, with a dipole correction. Its k-mesh is 2×2 shifted for structures and 2×2 shifted for energies, which are extrapolated from a Gaussian smearing of 0.2 eV. Each energy had a search for lower electronic states. rev-vdW-DF2's also tested for a magnet, and the other methods have spin only where it found one. Free molecules and solids were relaxed in rev-vdW-DF2 too, in cells and meshes of their own, and each method has one cutoff for them and the slab. Atoms count as bonded within 1.22 times the sum of their covalent radii plus 0.1 Å, and hollows of different stacking aren't told apart. Wavenumbers are with the slab held still, so by the reduced mass the stretch of a bond to one of its atoms is too low, by up to about half where that atom is much the lighter.", "search": "The learned potential PET-MAD relaxed 112 starts, which were made by docking it at random sites. It then tried 96 changes to the lowest. Another learned potential relaxed 144 more starts. DFT relaxed 5 of the proposed structures.", "known_errors": ["Against 9 binding energies of H, O and small molecules on Ru, Rh and Ir, derived from measurements, the mean absolute error was 0.33 eV (29% of the mean size) in rev-vdW-DF2, 0.49 (43%) in r²SCAN+rVV10, 0.33 (29%) in optB88-vdW and 0.29 (25%) in RPBE. In rev-vdW-DF2, all of them were too strong. RPBE's error is mostly that of NH₃ and two alkanes, which it binds too weakly or not at all. In rev-vdW-DF2, 7 differences between them of over 0.2 eV (0.61 on average) were 25% off, and 100% had the right sign. So rev-vdW-DF2 missed our pass mark (0.2 eV and 25%, with differences under 50% off and 85% right in sign). Trends between faces are barely tested. No measured case had a halogen, a precursor or a large ligand, or was on Mo or a compound.", "In all 26 whole reactions that were checked against tabulated enthalpies (of metal halides, carbonyls and RuO₄), all four methods put the way from the gaseous precursor to the film too far uphill, by a mean 1.6 to 1.9 eV a molecule (47% to 57% of the mean size). Their spread doesn't show this error, and how it's shared among the steps is unknown.", "A random 75 early fragments were searched again, about three times as hard and from another seed. In rev-vdW-DF2 that found a state over 0.1 eV lower (3% of a mean formation energy) in 6 of them, by at most 0.8 eV. The larger ones among them had had about 50 to 65 starts on PET-MAD, where later ones have 112."], "first_starts_that_became_something_else_on_PET-MAD": {"IrH(PF2)* + F*": 25, "Ir(PF2)* + F* + H*": 2, "IrH(PF)* + 2 F*": 1, "IrH(PF2)F*": 1}, "formation_energy_eV": {"reaction": "Ir(solid) + 3 HF(g) + PH3(g) → IrH(PF3)* + 2.5 H2(g)", "rev-vdW-DF2": -3.13, "r²SCAN+rVV10": -3.65, "optB88-vdW": -3.25, "RPBE": -2.26, "range": "1.39 eV, 45% of their mean size (0.52 eV without RPBE)", "signs": "agree"}, "in_rev-vdW-DF2": {"bonded": "Ir to 4 Ir and 2 Si", "bonds_to_the_slab_Å": {"Ir1–Si(s)": [2.28, 2.54], "Ir1–Ir(s)": [2.71, 2.78, 2.9, 2.94]}, "own_bonds_Å": {"Ir1–P3": 2.17, "F2–P3": 1.58, "P3–F4": 1.58, "P3–F5": 1.58, "Ir1–H6": 1.61}, "bader_charge_e": -0.63, "bader_charges_e": {"Ir1": -0.59, "F2": -0.79, "P3": 2.46, "F4": -0.81, "F5": -0.8, "H6": -0.1}, "work_function_eV": {"clean": 4.95, "with_it": 5.17}, "d_band_centre_of_the_bonded_atoms_when_clean_eV": -2.11, "largest_move_of_a_slab_atom_Å": 0.34, "wavenumbers_cm-1": "27 36 43 102 108 137 213 220 259 352 363 425 507 635 816 826 836 2090", "poses_and_their_eV_above_it_on_the_structures_mesh": [["Ir to 4 Ir and 2 Si", 0.0], ["Ir to 2 Ir and 2 Si", 0.43]], "structure_Å": "Ir1 0.00 0.00 0.92; F2 0.84 0.58 3.98; P3 0.39 1.27 2.63; F4 1.51 2.38 2.59; F5 -0.77 2.16 3.24; H6 -0.60 -1.06 1.97; Si(s) -0.06 0.09 -1.62; Ir(s) 1.99 1.23 -0.87; Ir(s) -2.36 -0.23 -0.77; Ir(s) -0.34 -2.17 -0.66; Ir(s) -0.63 2.30 -0.51; Si(s) 1.88 -1.10 0.27"}, "run_times": ["a search for a fragment's poses with the learned potential PET-MAD (102 atoms): 570 s on 16 vCPUs (AMD EPYC).", "relaxations with a learned potential, and not DFT (102 atoms): 34 s on one shared H100.", "rev-vdW-DF2 relaxation of a slab, 6 runs (96 to 102 atoms): 55 to 317 s each on 16 vCPUs (AMD EPYC).", "rev-vdW-DF2 single point on a slab, with a search for lower electronic states, 3 runs (96 to 102 atoms): 29 to 436 s each on 16 vCPUs (AMD EPYC, Intel Xeon).", "r²SCAN+rVV10 single point on a slab, with a search for lower electronic states, 2 runs (96 to 102 atoms): 116 to 170 s each on 16 vCPUs (AMD EPYC).", "optB88-vdW single point on a slab, with a search for lower electronic states, 2 runs (96 to 102 atoms): 31 to 39 s each on 16 vCPUs (AMD EPYC).", "RPBE single point on a slab, with a search for lower electronic states, 2 runs (96 to 102 atoms): 21 to 53 s each on 16 vCPUs (AMD EPYC).", "rev-vdW-DF2 force constants of an adsorbate by finite differences in the DFT code (102 atoms): 1,651 s on 16 vCPUs (Intel Xeon)."]}